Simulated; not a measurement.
{"formula": "Pa5Zr", "space_group": "C2/m", "property": "relaxed structure and formation energy", "method": {"name": "r²SCAN", "program": "dft", "known_error": "On compounds of Pa to Cm in our tests, with or without rVV10, it missed over 50 measured formation enthalpies by 0.07 to 0.08 eV per atom and 147 volumes by 2.2% on average. Its competing phases and elements may have used any of our builds. Put on one zero, their energies agreed within 0.13 meV per atom in nine of ten, but about one magnetic run in fifty ended in another state."}, "notes": ["A learned potential took the relaxation's first steps, and DFT finished it. No distortion of lower symmetry was looked for, except any that an order of spins or orbitals brings, so the crystal may be unstable against one.", "The values with spin–orbit coupling rest on a further run, with no atom moved. All the others leave it out. With Pa to Cm we haven't tested the coupling's effect on the formation energy against measurement, and it can differ much between functionals and between programs.", "The hull is built from a list of measured and predicted phases of these elements, in the same method. Most of those were relaxed by a learned potential and then loosely by DFT, which in a few left the potential's cell as it was.", "In our tests the cohesive energies of 22 transition metals missed by 0.4 eV per atom on average, and a compound carries its elements' errors in proportion.", "In our tests the cohesive energies of Th to Cm missed by up to 1 eV per atom.", "The states at the Fermi level are averaged over about 0.1 eV.", "A label such as Pa1 counts that element's sites, in the structure's order.", "Our list of phases has no other structure of this formula, so none was compared.", "Few compounds of Pa have been made, so a missing competing phase is likelier than usual.", "Protactinium has no stable isotope, so this crystal is radioactive.", "DFT can miss strong correlation in the 5f bands of protactinium, so the real states at the Fermi level may be quite different."], "structure": {"cell": {"a": 12.192, "b": 3.182, "c": 7.889, "beta": 108.41}, "sites": [["Pa", "2a", 0, 0, 0], ["Pa", "4i", 0.3278, 0, 0.6673], ["Pa", "4i", 0.3307, 0, 0.1621], ["Zr", "2c", 0, 0, 0.5]], "relaxed_in": "r²SCAN", "before_relaxation": {"source": "a calculated one from the Alexandria database", "space_group": "C2/m", "cell": {"a": 12.154, "b": 3.215, "c": 7.904, "beta": 108.45}, "sites": [["Pa", "2a", 0, 0, 0], ["Pa", "4i", 0.3289, 0, 0.6671], ["Pa", "4i", 0.3299, 0, 0.1633], ["Zr", "2c", 0, 0, 0.5]]}}, "values": {"formation_energy_eV_per_atom": 0.014, "energy_above_hull_meV_per_atom": 14, "cohesive_energy_eV_per_atom": 6.25, "band_gap_eV": 0.0, "states_at_fermi_level_per_eV_per_atom": 1.75, "unenhanced_sommerfeld_coefficient_mJ_per_K2_per_mol_of_atoms": 4.12, "density_g_per_cm3": 14.25, "volume_Å3_per_atom": 24.2, "magnetic_order": "none", "formation_energy_with_spin_orbit_eV_per_atom": 0.007, "band_gap_with_spin_orbit_eV": 0.0, "states_at_fermi_level_with_spin_orbit_per_eV_per_atom": 1.71, "dimensions_of_bonding": 3, "is_polar": false, "nearest_neighbours_Å": {"Pa–Pa": 3.12, "Zr–Zr": 3.18}, "neighbours": {"Pa1": "12 Pa (6 at 3.18, 4 at 3.22 and 2 at 3.83 Å)", "Pa2": "11 Pa (8 at 3.12 to 3.22 and 3 at 3.89 to 4.00 Å) and 3 Zr (2 at 3.23 and 1 at 3.79 Å)", "Pa3": "12 Pa (8 at 3.12 to 3.18 and 4 at 3.83 to 4.00 Å) and 2 Zr at 3.23 Å", "Zr": "2 Zr at 3.18 Å and 10 Pa (8 at 3.23 and 2 at 3.79 Å)"}, "lowest_mixture_of_other_formulas": [{"formula": "Pa", "share_of_atoms": 0.833}, {"formula": "Zr", "share_of_atoms": 0.167}], "energy_above_that_mixture_meV_per_atom": 14}, "notes_on_the_results": {"notes": ["The formation energy is relative to tetragonal Pa and ω-Zr (lower in r²SCAN than its usual form).", "The relaxed crystal is itself among the listed phases, one from Alexandria.", "No lower state came from starting with parallel or opposed spins."]}, "run_times": {"relaxation_and_ground_state": ["The learned potential PET-MAD, first guess at the structure, which DFT may not use (6 atoms): 19 s on 4 vCPUs (AMD EPYC).", "r²SCAN single point, 11 runs (6 atoms): from 15 s (288 k-points, light settings) to 41 s (270 k-points, spin-polarised, light settings) on 4 vCPUs (Intel Xeon), summing to 5.1 min.", "r²SCAN single point, 8 runs: from 10 s (6 atoms, 768 k-points) to 45 s (12 atoms, 144 k-points, spin-polarised, light settings) on 16 vCPUs (Intel Xeon), summing to 3.6 min.", "r²SCAN relaxation, 2 runs (6 atoms): 16 s (288 k-points, 6 steps) and 34 s (768 k-points, 5 steps) on 16 vCPUs (Intel Xeon).", "r²SCAN single point with band energies (6 atoms, 288 k-points, bands at 447 k-points): 17 s on 16 vCPUs (Intel Xeon).", "r²SCAN single point with density of states (6 atoms, 144 k-points, 1,152-point k-mesh for the density of states): 10 s on 16 vCPUs (Intel Xeon).", "r²SCAN+SOC single point with density of states (6 atoms, 144 k-points, 1,152-point k-mesh for the density of states): 38 s on 16 vCPUs (Intel Xeon).", "Together these used 1.8 vCPU-hours."]}}